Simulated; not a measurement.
{"formula": "Na3WO3F3", "space_group": "R3", "property": "refractive index and optical absorption", "method": {"name": "r²SCAN by independent particles, moved to HSE06's gap, without excitons, local fields, phonons or spin–orbit coupling", "program": "dft", "known_error": "In our tests on 54 crystals with direct gaps over 1.2 eV, it missed the refractive index measured below the gap by 3% on average, while Abbe numbers were about a quarter too high, and absorption near the edge was often only half the measured."}, "notes": ["If p, d or f levels of W form a band edge, spin–orbit coupling mixes them, which can shrink the spread between polarisations.", "The onsets share the error of HSE06's gap. In our tests on 35 oxides of early transition metals to which it gave over 4 eV, HSE06's gap was always wider than the measured one, mostly an edge of absorption, by 1.0 eV on average.", "Coordinates of k are in the reciprocal axes of the conventional cell.", "The remaining notes are on the crystal's structure and ground state.", "In a wide-gap oxide of Ti, V, Nb, Ta, Mo or W, the gap in r²SCAN is typically 0 to 15% below the measured edge of absorption, by our tests."], "caution": "Some of these results are doubtful; see the notes after them.", "values": {"refractive_index_at_long_wavelengths": 1.64, "electronic_permittivity": 2.68, "refractive_index_at_589_nm": 1.66, "refractive_index_at_589_nm_by_polarisation": {"across c": 1.71, "along c": 1.56}, "birefringence_at_long_wavelengths": 0.142, "birefringence_at_589_nm": 0.155, "abbe_number": 40, "onset_of_direct_absorption_at_1_per_μm_eV": 6.38, "onset_above_band_gap_eV": 0.17, "onset_of_direct_absorption_at_10_per_μm_eV": 6.42, "direct_absorption_at_589_nm_per_μm": 0, "efficiency_of_an_ideal_solar_cell_0.5_μm_thick_by_direct_absorption_percent": 0.0}, "structure": {"cell": {"a": 5.591, "c": 14.602}, "sites": [["Na", "3a", 0, 0, 0], ["Na", "3a", 0, 0, 0.2141], ["Na", "3a", 0, 0, 0.4977], ["W", "3a", 0, 0, 0.7244], ["O", "9b", 0.0277, 0.405, 0.443], ["F", "9b", 0.0822, 0.6925, 0.2893]], "relaxed_in": "r²SCAN", "starting_structure": "a calculated one, made by putting other elements into a structure from the Materials Project or the Crystallography Open Database and relaxing it with the learned potential PET-OMat"}, "ground_state": {"method": "r²SCAN", "program": "dft", "energy_above_hull_meV_per_atom": 0, "magnetic_order": "none"}, "notes_on_the_results": {"notes": ["Every transition is moved up by 1.15 eV, which makes the least direct gap 6.38 eV, as in HSE06. The band gap in HSE06 is 6.20 eV, and without phonons nothing is absorbed between the two.", "The transition across r²SCAN's least direct gap, at a point near k = (0, 0, 1), is allowed: its Kane energy 2|p|²/m is 1.17 eV, as a mean over polarisations (1.8 across c and 0.00 along c). That is summed over the 2 transitions within about 0.03 eV of the lowest.", "Some polarisation reaches 1 per μm at 6.38 eV, and at 6.60 eV all of them do, a spread of 0.22 eV. By axis, it is first reached at 6.38 eV across c and 6.60 eV along c.", "Up to 13 eV, the mean ε₂, smoothed by 0.1 eV, has peaks of 6.4 at 6.9 eV, 3.8 at 8.6 eV, 2.5 at 10.7 eV and 5.2 at 11.8 eV.", "Spin–orbit coupling, which is left out, narrows the least direct gap by 0.10 eV, and may move the onsets by as much."]}, "run_times": {"this_property": ["HSE06 single point with band energies (10 atoms, 50 k-points, bands at 4 k-points): 14 s on 16 vCPUs (AMD EPYC).", "r²SCAN single point with independent-particle optics (10 atoms, 5×5×5 k-mesh, 75 bands, k·p interpolation between the k-points): 20 s on 4 vCPUs (AMD EPYC).", "r²SCAN single point with independent-particle optics (10 atoms, 5×5×5 k-mesh, 1 k-point for the optics, 24 empty bands): 9 s on 4 vCPUs (AMD EPYC).", "Together these used 5.7 vCPU-minutes."]}}